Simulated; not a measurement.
{"formula": "Ca2MgSe3", "space_group": "Immm", "property": "effective masses", "method": {"name": "r²SCAN without spin–orbit coupling or phonons, as the bare bands' conductivity masses, averaged over each edge's carriers at 300 K", "program": "The DFT code and BoltzTraP2 26.3.1", "known_error": "In our tests against HSE06 with spin–orbit coupling, r²SCAN's mean masses were 8% off for the electrons of 12 semiconductors and 13% off for the holes of nine, which were mostly too light."}, "notes": ["A carrier's mass is the harmonic mean over directions.", "The distance to the next band is the least at one k-point, among the states within 0.1 eV of the edge.", "Coordinates of k are in the reciprocal axes of the conventional cell.", "The remaining notes are on the crystal's structure and ground state.", "The gap in r²SCAN is typically 20 to 30% too narrow, by our tests."], "values": {"electron_mass_mₑ": 0.43, "electron_masses_by_direction_mₑ": {"along a": 0.38, "along c": 0.41, "along b": 0.54}, "electron_density_of_states_mass_mₑ": 0.81, "effective_density_of_conduction_states_at_300_K_per_cm3": 1.8e+19, "conduction_bottom_at": "zone-boundary point k = (0, 0, 1)", "distance_to_the_next_conduction_band_eV": 0.69, "hole_mass_mₑ": 0.79, "hole_masses_by_direction_mₑ": {"along b": 0.56, "along c": 0.98, "along a": 0.99}, "hole_density_of_states_mass_mₑ": 0.87, "effective_density_of_valence_states_at_300_K_per_cm3": 2e+19, "valence_top_at": "Γ", "distance_to_the_next_valence_band_eV": 0.0}, "structure": {"cell": {"a": 4.074, "b": 5.842, "c": 12.25}, "sites": [["Ca", "4i", 0, 0, 0.3323], ["Mg", "2a", 0, 0, 0], ["Se", "2d", 0.5, 0, 0.5], ["Se", "4j", 0.5, 0, 0.1553]], "relaxed_in": "r²SCAN", "starting_structure": "a calculated one from the Alexandria database"}, "ground_state": {"method": "r²SCAN", "program": "dft", "energy_above_hull_meV_per_atom": 35, "magnetic_order": "none"}, "run_times": {"this_property": ["r²SCAN single point with band energies, 4 runs (6 atoms, 64 k-points): from 12 s (bands at 66 k-points) to 22 s (bands at 229 k-points) on 4 vCPUs (AMD EPYC), summing to 70 s.", "r²SCAN single point with band energies, 2 runs (6 atoms, 64 k-points, bands at 320 k-points): 6 to 7 s each on 16 vCPUs (AMD EPYC).", "BoltzTraP2, band interpolation and Boltzmann transport (6 atoms, 5 bands, 660 irreducible k-points): 35 s on 4 vCPUs (AMD EPYC).", "Together these used 10 vCPU-minutes."]}}